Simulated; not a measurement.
{"film": "amorphous InGaZnO₄ of low density (5.53 g/cm³)", "defect": "an oxygen vacancy", "series": "Oxygen vacancies in amorphous InGaZnO₄ of low density (5.53 g/cm³), from site to site", "method": "Plane-wave PAW DFT in our DFT code, at the one k-point (¼, ¼, ¼) and at the film's own fixed lattice. r²SCAN found the structures, with the middle of a smooth cutoff at 330 eV in the searches and then at 540 eV. HSE06, DD-PBE0 and HISS are single points at those structures, at 510 eV. DD-PBE0 has 1/ε∞ = 0.292 of exact exchange, by the film's calculated ε∞, and HISS is a double range-separated hybrid. An even number of electrons was relaxed without spin, and then tested for a lower magnetic state in r²SCAN, but in the hybrids only at saddles with a narrow gap. \"HSE06, relaxed\" is no single point, but has each structure converged again in HSE06. At each charge DFT relaxed starting structures about the site, and for a full shell that stayed there a learned potential proposed more. The lowest form at the site was taken, which needn't be the lowest in the cell. Where hops were searched, it then settled, step by step, into any lower minimum that it reaches with its electrons kept, either over less than 0.2 eV or, if that minimum is no hop away, by a way no higher than its lowest hop. Values are for the settled form unless they say otherwise. A vacancy lies at that O site of the perfect film which is left over when all O are matched to those by the least movement, so it can move while trapped electrons stay on some of the same metals. An ionised one often settles at another site, and its main level then includes that move. Annealing, which wasn't done, would let an ionised one find lower sites and the glass close up further about it, and so raise its levels. A formation energy has the Fermi level at the conduction edge, counts O from ½O₂ and H from ½H₂ at rest, and has Kumagai and Oba's correction for a charge's images. A level (q/q′) is the Fermi level at which those charges tie. Levels are counted from the same method's conduction edge in the perfect cell, with its atoms at rest, so a negative one is in the gap and a positive one in the band. That edge is at Γ, from a 2×2×2 mesh. Electrons that spread over more than a quarter of the atoms are the band's, and give no value. Atoms' shares and charges, lengths and harmonic wavenumbers are r²SCAN's. A free energy adds the ideal gas and three modes for each atom that comes or goes, and no other change in the film's vibrations or edges. To see whether the glass itself had relaxed, each full shell's form was undone, with any missing O put back in the best of up to 25 holes. A form one hop away wasn't, and may include such a gain. It's the end of one of the lowest few hops, and others may end lower. In, Ga and Zn count as bonded to O within 2.65, 2.35 and 2.5 Å, and to H within 2.45, 2.2 and 2.25. A bond to O is broken or made if it passes that by 0.15 Å on both sides. Coordinates are in Å from the O, the vacant site, the H or the middle of two H.", "film's_making": "The film is modelled by 8 cubic, periodic and stoichiometric cells of 168 atoms, with no surface and no hydrogen of their own. A learned potential cooled each from a melt, at 10 K/ps from 1,900 to 700 K, in a swollen box that it then released, which left it less dense, with wider voids. r²SCAN relaxed the cells to zero pressure, though a cube keeps a shear stress of about 1 GPa, and aged them: it put a vacancy (neutral, and +2) or a proton at each O, or a hydride beside each metal atom, relaxed, undid that and relaxed again, and kept any form that was over 0.04 eV lower with no O–O or metal–metal bond. A wider search can still find lower ones. A sputtered or ALD film isn't made so, and its structure may differ.", "known_errors": "At 34 sites r²SCAN's search was repeated with twice the effort and another seed. Of their 60 forms, 49 kept their energy within 0.05 eV. Seven came out lower, by up to 0.4 eV (about 30% of r²SCAN's gap), and four higher, by up to 0.75. Forms in five compositions were relaxed again in cells eight times as large, in r²SCAN at the lower cutoff and with no new search. Some bare vacancies then gave their electrons to the band, and fell by 0.4 to 1.5 eV (30% of r²SCAN's gap or more), so the small cell can hold forms that a film wouldn't. They were all three neutral ones whose filled level lay within 0.3 eV of the conduction edge, three of 13 from there to 0.7, and seven of nine at +1 within 0.6, but none of 13 deeper forms. With electrons kept at the defect, 39 levels moved by 0.05 eV (root mean square; 4% of that gap), and 81 formation energies by 0.06, but 20 others, in which more than five atoms move over 0.5 Å, by 0.18 (15%). At the same structures, 16 r²SCAN levels differed in VASP by 0.04 eV, and 40 formation energies by 0.07 (root mean squares; 3 and 5% of the gap). From each method's conduction edge, 29 levels lay on average 0.57 eV higher in r²SCAN than in the RPA with G₀W₀'s edge, and 0.40 higher in HSE06 (19 and 14% of G₀W₀'s gap). DD-PBE0's and HISS's differed from the RPA's by 2 and 5% of it (root mean squares), though their gaps are 17% wider. Where the ionised vacancy barely stays at its site, how far it settles depends on the search. ", "lab_check": "We found no measured thermodynamic level or formation energy of this defect in an amorphous film, so those and their trends with composition are unchecked. In crystalline ZnO, each method makes the vacancy deep, with no stable +1 charge, as is observed. Its filled level's depth there was 32% (1.0 eV) less than its absorption peak's energy in HSE06, which misses our bar of 0.8 eV, and 9 to 11% less in DD-PBE0 and HISS. With no bar set, 53 neutral vacancies' filled levels in amorphous InGaZnO₄ were compared with the mean optical depths of states in two sorts of transistor, which were put down to vacancies only by comparison with DFT. On average HSE06's were 17 and 31% too shallow, DD-PBE0's 36 and 13% too deep, and HISS's within 15%. HSE06's gap of amorphous InGaZnO₄ is 21% under measured ones, and DD-PBE0's and HISS's are 8 to 9% over.", "cell": {"atoms": "In24 Ga24 Zn24 O96", "side_Å": 13.16, "film's_density_g/cm³": 5.53}, "site": "cell 4, site 130 (In2GaZn), an O that was chosen at random, apart from its cell's others", "that_O_in_the_perfect_film": {"its_metals_(and_how_many_O_each_has)": "Ga at 1.86 Å (4 O), Zn at 1.94 Å (4 O), In at 2.32 Å (6 O), In at 2.40 Å (6 O)", "Bader_charge_e": -1.31, "electron's_potential_energy_over_the_mean_at_O_eV": -0.0, "atoms_within_3.5_Å_xyz": "O 0.00 0.00 0.00; Ga -0.78 1.58 -0.61; Zn 0.46 -1.54 -1.08; In 2.05 1.04 -0.27; In -1.48 0.06 1.88; O -1.20 2.13 1.09; O 2.22 -0.67 -1.58; O 0.74 2.41 -1.27; O -0.47 -1.79 2.23; O -1.96 1.23 -1.97; O 1.86 1.63 1.79; O 1.49 -2.80 0.17; O -3.21 0.12 0.58; Ga 1.22 -2.29 2.00; O -0.50 -2.48 -2.41"}, "cell's_gap_eV": {"r²SCAN": 1.46, "HSE06": 2.6, "DD-PBE0": 3.71, "HISS": 3.5, "HSE06, relaxed": 2.68}, "calculated_static_permittivity_in_the_correction": 11.0, "charges": [{"charge": "+2", "starting_structures": "27, of which 1 went to another place or bonding", "film's_change": {"furthest_move": "O by 1.23 Å", "move_over_0.5_Å": "6 O, 2 Ga, 2 Zn and 1 In", "bonds_broken": "2 In–O and 4 Zn–O", "bonds_made": "2 In–O, 2 Ga–O and 2 Zn–O"}, "atoms_within_3.5_Å_xyz": "Zn 0.48 -1.83 -1.19; O -2.39 -0.41 0.18; O 1.91 -0.55 -1.42; In 2.11 1.33 -0.36; O -1.08 2.03 1.11; In -1.61 0.07 2.03; O -0.45 -1.75 2.18; O 1.79 1.54 1.71; Ga -0.94 2.75 -0.57; O 0.77 2.63 -1.26; O 1.50 -2.79 0.18; O -1.82 1.79 -1.90; Ga 1.22 -2.29 2.04", "formation_energy_eV": {"r²SCAN": 3.42, "HSE06": 3.75, "DD-PBE0": 4.74, "HISS": 4.72, "HSE06, relaxed": 3.84}, "of_which_the_images'_correction_in_r²SCAN_eV": 0.39, "a_lower_form_one_hop_away": {"hop": "the vacancy moves", "barrier_in_r²SCAN_eV": 1.01, "formation_energy_eV": {"r²SCAN": 3.01, "HSE06": 3.26, "DD-PBE0": 4.24, "HISS": 4.25, "HSE06, relaxed": 3.3}}}, {"charge": "+1", "starting_structures": "3, of which 2 gave electrons to the conduction band", "trapped_electrons": {"of_the_highest_filled_level": "Ga with 3 O has 27% (and gains 0.45 e), Zn with 3 O has 14% (and gains 0.16 e)", "closest_of_those_metals": "Ga–Zn at 3.20 Å, against 3.39 in the perfect film"}, "film's_change": {"furthest_move": "In by 0.52 Å", "move_over_0.5_Å": "1 In", "bonds_made": "2 In–O"}, "trapped_electrons'_Kohn–Sham_level_eV": {"r²SCAN": -0.91, "HSE06": -1.51, "DD-PBE0": -2.5, "HISS": -2.08, "HSE06, relaxed": -1.55}, "formation_energy_eV": {"r²SCAN": 4.32, "HSE06": 4.45, "DD-PBE0": 5.01, "HISS": 5.25, "HSE06, relaxed": 4.49}, "of_which_the_images'_correction_in_r²SCAN_eV": 0.11}, {"charge": "0", "starting_structures": "31, of which 7 gave electrons to the conduction band", "trapped_electrons": {"of_the_highest_filled_level": "Ga with 3 O has 22% (and gains 0.73 e), Zn with 3 O has 19% (and gains 0.39 e)", "closest_of_those_metals": "Ga–Zn at 2.55 Å, against 3.39 in the perfect film"}, "film's_change": {"furthest_move": "Ga by 0.54 Å", "move_over_0.5_Å": "1 Ga and 1 In", "bonds_made": "1 In–O"}, "atoms_within_3.5_Å_xyz": "Ga -0.61 1.08 -0.63; Zn 0.36 -1.24 -1.02; O -1.13 1.91 1.00; In 2.19 1.14 -0.36; O -0.59 -1.57 2.19; O 0.72 2.35 -1.26; O 2.24 -0.62 -1.58; In -1.86 0.27 2.19; O 1.84 1.57 1.71; O -1.96 1.18 -1.95; O 1.39 -2.67 0.18; Ga 1.09 -2.17 2.00; O -3.32 0.09 0.62; O -0.47 -2.42 -2.34; Zn 0.29 2.40 2.46", "trapped_electrons'_Kohn–Sham_level_eV": {"r²SCAN": -0.97, "HSE06": -1.63, "DD-PBE0": -2.62, "HISS": -2.18, "HSE06, relaxed": -1.66}, "formation_energy_eV": {"r²SCAN": 3.74, "HSE06": 3.58, "DD-PBE0": 3.68, "HISS": 4.05, "HSE06, relaxed": 3.57}, "a_lower_form_one_hop_away": {"hop": "the vacancy moves", "barrier_in_r²SCAN_eV": 2.9, "formation_energy_eV": {"r²SCAN": 3.59, "HSE06": 3.53, "DD-PBE0": 3.69, "HISS": 4.22}}}], "level_(+2/0)_from_the_conduction_edge_eV": {"r²SCAN": 0.16, "HSE06": -0.08, "DD-PBE0": -0.53, "HISS": -0.34, "HSE06, relaxed": -0.13}, "that_level_with_the_lower_forms_one_hop_away_eV": {"r²SCAN": 0.29, "HSE06": 0.13, "DD-PBE0": -0.27, "HISS": -0.01}, "stable_charge_at_the_conduction_edge,_before_any_hop": {"r²SCAN": "+2", "HSE06": "0", "DD-PBE0": "0", "HISS": "0", "HSE06, relaxed": "0"}, "those_methods_agree_on_it": false, "levels_with_every_charge_at_the_chosen_site_eV": {"(+2/+1)": {"r²SCAN": 0.9, "HSE06": 0.71, "DD-PBE0": 0.28, "HISS": 0.53, "HSE06, relaxed": 0.65}, "(+1/0)": {"r²SCAN": -0.59, "HSE06": -0.87, "DD-PBE0": -1.33, "HISS": -1.2, "HSE06, relaxed": -0.91}}, "correlation_energy_U_there,_the_second_electron's_level_less_the_first's_eV": {"r²SCAN": -1.49, "HSE06": -1.58, "DD-PBE0": -1.61, "HISS": -1.73, "HSE06, relaxed": -1.56}, "notes": ["At charge +2, the film doesn't go back once the defect is undone, but in r²SCAN stays 0.80 eV over where it began.", "At charge +1, the program warns of unconfirmed_state in HSE06 and DD-PBE0.", "In HSE06, the other charge is the stable one after that hop."], "note_on_the_runs": "A run of rough relaxations has up to four, with the time of all and the steps of the longest.", "run_times": ["rough r²SCAN relaxations of a search, in our DFT code, 33 runs (167 to 168 atoms): 68 to 787 s each on 8 vCPUs (AMD EPYC).", "relaxations with a learned potential, and not DFT, 2 runs (167 atoms): 6 to 7 s each on one shared H100.", "r²SCAN relaxation and single point, in our DFT code, 5 runs (167 to 168 atoms): 229 to 1,043 s each on 8 vCPUs (AMD EPYC).", "single points in HSE06, DD-PBE0, HISS, with the search for lower states, in our DFT code, 4 runs (167 to 168 atoms): 44 to 168 s each on one H200.", "HSE06 relaxation and single point, in our DFT code (167 atoms): 23 s on one H100.", "rough r²SCAN relaxations of a search, in our DFT code (167 atoms): 213 s on 4 vCPUs (AMD EPYC).", "HSE06 relaxation and single point, in our DFT code, 3 runs (167 to 168 atoms): 22 to 69 s each on one H200.", "the molecule O₂ in each method, in our DFT code (2 atoms): 229 s on 8 vCPUs (AMD EPYC).", "r²SCAN force constants by finite differences, in our DFT code (168 atoms): 325 s on 8 vCPUs (AMD EPYC).", "single points in r²SCAN, HSE06, DD-PBE0, HISS, with the search for lower states, in our DFT code (168 atoms): 142 s on one H200.", "single points in HSE06, with the search for lower states, in our DFT code (168 atoms): 42 s on one H200."]}